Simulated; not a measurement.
{"formula": "Mg5Ag2Ga5", "space_group": "C2/m", "property": "relaxed structure and formation energy", "method": {"name": "r²SCAN", "program": "dft", "known_error": "On alloys and other crystals with few anions or none in our tests, it missed measured formation enthalpies by 0.05 eV per atom and volumes by 1.5% on average. Its competing phases and elements may have used any of our builds. Put on one zero, their energies agreed within 0.13 meV per atom in nine of ten, but about one magnetic run in fifty ended in another state."}, "notes": ["A learned potential took the relaxation's first steps, and DFT finished it. No distortion of lower symmetry was looked for, except any that an order of spins or orbitals brings, so the crystal may be unstable against one.", "The hull is built from a list of measured and predicted phases of these elements, in the same method. Most of those were relaxed by a learned potential and then loosely by DFT, which in a few left the potential's cell as it was.", "In our tests the cohesive energies of 22 transition metals missed by 0.4 eV per atom on average, and a compound carries its elements' errors in proportion.", "The states at the Fermi level are averaged over about 0.1 eV.", "A label such as Mg1 counts that element's sites, in the structure's order.", "The formation energy is relative to hcp Mg, fcc Ag and α-Ga.", "Our list of phases has no other structure of this formula, so none was compared."], "structure": {"cell": {"a": 14.362, "b": 4.384, "c": 9.432, "beta": 130.05}, "sites": [["Mg", "2a", 0, 0, 0], ["Mg", "4i", 0.095, 0, 0.4023], ["Mg", "4i", 0.1831, 0, 0.828], ["Ag", "4i", 0.3493, 0, 0.7541], ["Ga", "2d", 0, 0.5, 0.5], ["Ga", "4i", 0.274, 0, 0.3432], ["Ga", "4i", 0.432, 0, 0.1455]], "relaxed_in": "r²SCAN", "before_relaxation": {"source": "a calculated one from the Alexandria database", "space_group": "C2/m", "cell": {"a": 14.632, "b": 4.412, "c": 9.363, "beta": 129.23}, "sites": [["Mg", "2a", 0, 0, 0], ["Mg", "4i", 0.0953, 0, 0.4041], ["Mg", "4i", 0.183, 0, 0.8311], ["Ag", "4i", 0.3502, 0, 0.7527], ["Ga", "2d", 0, 0.5, 0.5], ["Ga", "4i", 0.273, 0, 0.3367], ["Ga", "4i", 0.4314, 0, 0.143]]}}, "values": {"formation_energy_eV_per_atom": -0.111, "energy_above_hull_meV_per_atom": 63, "cohesive_energy_eV_per_atom": 2.48, "band_gap_eV": 0.0, "states_at_fermi_level_per_eV_per_atom": 0.3, "unenhanced_sommerfeld_coefficient_mJ_per_K2_per_mol_of_atoms": 0.7, "density_g_per_cm3": 5.01, "volume_Å3_per_atom": 18.94, "magnetic_order": "none", "dimensions_of_bonding": 3, "is_polar": false, "nearest_neighbours_Å": {"Ga–Ga": 2.56, "Ag–Ga": 2.59, "Mg–Ga": 2.82, "Mg–Ag": 2.89}, "neighbours": {"Mg1": "4 Ag at 2.90 Å, 6 Ga (4 at 3.06 and 2 at 3.09 Å) and 2 Mg at 3.10 Å", "Mg2": "7 Ga at 2.88 to 3.02 Å, 3 Ag (1 at 2.96 and 2 at 3.02 Å) and 3 Mg (1 at 3.08, 1 at 3.10 and 1 at 3.34 Å)", "Mg3": "7 Ga at 2.82 to 3.29 Å, 1 Ag at 2.89 Å and 4 Mg (1 at 3.08, 2 at 3.32 and 1 at 3.34 Å)", "Ag": "5 Ga (3 at 2.59 to 2.63 and 2 at 3.07 to 3.29 Å) and 6 Mg at 2.89 to 3.02 Å", "Ga1": "4 Ga (2 at 2.56 and 2 at 2.82 Å) and 8 Mg (4 at 3.02 and 4 at 3.29 Å) [cuboctahedron]", "Ga2": "1 Ga at 2.56 Å, 3 Ag (2 at 2.59 and 1 at 3.29 Å) and 6 Mg at 2.88 to 3.09 Å", "Ga3": "2 Ag at 2.63 and 3.07 Å, 1 Ga at 2.82 Å and 7 Mg at 2.82 to 3.06 Å"}, "shortest_distances_of_other_pairs_Å": {"Ag–Ag": 3.8}, "lowest_mixture_of_other_formulas": [{"formula": "MgGa2", "space_group": "P6_3/mmc", "share_of_atoms": 0.5, "formation_energy_eV_per_atom": -0.149, "structure_is_from": "the Materials Project"}, {"formula": "MgAg", "space_group": "Pm-3m", "share_of_atoms": 0.333, "formation_energy_eV_per_atom": -0.211, "structure_is_from": "the Materials Project"}, {"formula": "MgGa", "space_group": "Cmcm", "share_of_atoms": 0.167, "formation_energy_eV_per_atom": -0.173, "structure_is_by_analogy": true}], "energy_above_that_mixture_meV_per_atom": 63}, "notes_on_the_results": {"notes": ["No moments survive from a start with parallel spins."]}, "run_times": {"relaxation_and_ground_state": ["The learned potential PET-MAD, first guess at the structure, which DFT may not use (12 atoms): 12 s on 4 vCPUs (Intel Xeon).", "r²SCAN single point, 2 runs (12 atoms): 8 s (144 k-points, light settings) and 16 s (48 k-points, spin-polarised) on 4 vCPUs (AMD EPYC).", "r²SCAN single point, 2 runs (12 atoms): 10 s (144 k-points, spin-polarised, light settings) and 12 s (432 k-points) on 16 vCPUs (AMD EPYC).", "r²SCAN relaxation, 2 runs (12 atoms): 12 s (160 k-points, 6 steps) and 20 s (432 k-points, 5 steps) on 16 vCPUs (AMD EPYC).", "r²SCAN single point with band energies (12 atoms, 225 k-points, bands at 309 k-points): 14 s on 16 vCPUs (AMD EPYC).", "Together these used 21 vCPU-minutes."]}}